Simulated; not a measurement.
{"formula": "Cs2TiF6", "space_group": "Fm-3m", "property": "effective masses", "method": {"name": "r²SCAN without spin–orbit coupling or phonons, as the bare bands' conductivity masses, averaged over each edge's carriers at 300 K", "program": "The DFT code and BoltzTraP2 26.3.1"}, "notes": ["The distance to the next band is the least at one k-point, among the states within 0.1 eV of the edge.", "A density-of-states mass gives the effective density of states at 300 K, and can lie under the conductivity mass where a band isn't parabolic.", "Values are capped at 50 mₑ. A heavier mass is only rough, and the interpolation's noise can make it far too light.", "The remaining notes are on the crystal's structure and ground state.", "The gap of a halide in r²SCAN is typically 25 to 35% too narrow, by our tests."], "caution": "Some of these results are doubtful; see the notes after them.", "values": {"electron_mass_mₑ": 41, "electron_density_of_states_mass_mₑ": 33, "effective_density_of_conduction_states_at_300_K_per_cm3": 4.7e+21, "conduction_bottom_at": "X", "distance_to_the_next_conduction_band_eV": 0.0, "hole_mass_mₑ": "over 50", "hole_density_of_states_mass_mₑ": "over 50", "valence_top_at": "Γ", "distance_to_the_next_valence_band_eV": 0.0}, "structure": {"cell": {"a": 9.034}, "sites": [["Cs", "8c", 0.25, 0.25, 0.25], ["Ti", "4a", 0, 0, 0], ["F", "24e", 0.2074, 0, 0]], "relaxed_in": "r²SCAN", "starting_structure": "a calculated one from the Materials Cloud three-dimensional crystals database, as copied in the data set Massive Atomic Diversity"}, "ground_state": {"method": "r²SCAN", "program": "dft", "energy_above_hull_meV_per_atom": 7, "magnetic_order": "none"}, "notes_on_the_results": {"notes": ["The valence band comes within 0.02 eV of its top at X too.", "Holes, whose edge lies at Γ: 53 mₑ in all directions. Their band comes within 0.02 eV of that edge at X, where the gap counts as direct. Their density-of-states mass, with all bands and valleys, is 56 mₑ. Three bands meet at the edge, to within 5 meV.", "The interpolation failed our checks on a uniform k-mesh of 343 points, so these masses are from one of 729, with any finer points near the band edges.", "The remaining notes are on the crystal's structure and ground state.", "The crystal lies 7 meV per atom above another structure of this formula, a measured one (COD 1567265) in space group P-3m1."], "on_the_method": {"known_error": "We have no test on bands as narrow as its electrons' and holes', whose masses depend strongly on the functional, and whose real carriers often hop as small polarons."}}, "run_times": {"this_property": ["r²SCAN single point with band energies, 5 runs (9 atoms, 4×4×4 k-mesh): from 6 s (bands at 20 k-points) to 13 s (bands at 113 k-points) on 4 vCPUs (AMD EPYC), summing to 40 s.", "r²SCAN single point with band energies, 4 runs (9 atoms, 4×4×4 k-mesh, bands at 320 k-points): 10 to 12 s each on 16 vCPUs (AMD EPYC), summing to 44 s.", "BoltzTraP2, band interpolation and Boltzmann transport, 2 runs (9 atoms, 9 bands): 8 s (128 irreducible k-points) and 10 s (22 irreducible k-points) on 4 vCPUs (AMD EPYC).", "Together these used 16 vCPU-minutes."]}}